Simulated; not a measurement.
{"formula": "Ba2SrSi6O12N2", "space_group": "P-3", "property": "dielectric response", "method": {"name": "r²SCAN perturbation theory, at 0 K", "program": "dft", "known_error": "In our tests against measurements, in r²SCAN, electronic permittivities of main-group and closed-shell compounds were typically 4% too high (65 crystals), and static ones under 20 were 4% off (85, mostly measured at room temperature)."}, "notes": ["The indices and the reflectance, at normal incidence, hold well below the gap and above the vibrations, and the polarisability is by Clausius and Mossotti's relation. A single permittivity is a mean over directions, and the single index and the reflectance follow from the mean electronic permittivity. The principal indices are listed lowest first, and the birefringence is their spread.", "Tensors have x along a and y in the plane of a and b, and a Born tensor is that of the atom at its site's listed position, with a row for each direction of the field. An element's sites are numbered in the structure's order.", "The listed frequencies are harmonic, at Γ and transverse, with each degenerate set given once. Stability away from Γ wasn't calculated.", "The remaining notes are on the crystal's structure and ground state.", "The gap in r²SCAN is typically 20 to 30% too narrow, by our tests."], "values": {"static_permittivity": 9.75, "electronic_permittivity": 2.93, "ionic_permittivity": 6.82, "refractive_index": 1.71, "principal_refractive_indices": [1.712, 1.712, 1.713], "birefringence": 0.001, "reflectance_below_the_gap": 0.069, "electronic_polarisability_Å3_per_formula_unit": 29.1, "static_permittivity_tensor": [[10.8, 0, 0], [0, 10.8, 0], [0, 0, 7.71]], "electronic_permittivity_tensor": [[2.93, 0, 0], [0, 2.93, 0], [0, 0, 2.93]], "born_charges_e": [{"site": "Ba", "mean": 2.66, "tensor": [[2.57, -0.03, 0], [0.03, 2.57, 0], [0, 0, 2.85]]}, {"site": "Sr", "mean": 2.57, "tensor": [[2.7, 0.1, 0], [-0.1, 2.7, 0], [0, 0, 2.3]]}, {"site": "Si", "mean": 3.12, "tensor": [[3.28, 0.04, 0.12], [0.05, 3.13, 0.13], [-0.23, 0.03, 2.94]]}, {"site": "O1", "mean": -1.88, "tensor": [[-2.23, -0.67, -0.6], [-0.65, -1.72, -0.37], [-0.42, -0.32, -1.67]]}, {"site": "O2", "mean": -1.82, "tensor": [[-1.67, -0.11, 0.15], [-0.13, -1.75, 0.14], [0.22, 0.2, -2.04]]}, {"site": "N", "mean": -2.22, "tensor": [[-2.49, 0.01, 0], [-0.01, -2.49, 0], [0, 0, -1.67]]}], "infrared_active_frequencies_cm-1": [87, 92, 128, 140, 167, 209, 215, 269, 299, 360, 381, 437, 482, 510, 608, 670, 753, 918, 1007, 1009, 1030, 1067], "permittivity_that_each_adds": [3.1, 0.0, 0.41, 1.16, 0.09, 0.08, 0.0, 0.15, 0.04, 0.32, 0.38, 0.01, 0.27, 0.04, 0.0, 0.0, 0.06, 0.44, 0.13, 0.05, 0.02, 0.06], "other_optical_frequencies_cm-1": [88, 94, 153, 176, 177, 209, 255, 277, 326, 332, 408, 428, 470, 502, 562, 720, 741, 946, 960, 992, 1048, 1061], "highest_polar_longitudinal_frequency_cm-1": 1138}, "structure": {"cell": {"a": 7.452, "c": 6.468}, "sites": [["Ba", "2d", "1/3", "2/3", 0.1065], ["Sr", "1a", 0, 0, 0], ["Si", "6g", 0.172, 0.4029, 0.6171], ["O", "6g", 0.0203, 0.324, 0.412], ["O", "6g", 0.0579, 0.3436, 0.8343], ["N", "2d", "1/3", "2/3", 0.5844]], "relaxed_in": "r²SCAN", "starting_structure": "a calculated one from the Open Quantum Materials Database"}, "ground_state": {"method": "r²SCAN", "program": "dft", "energy_above_hull_meV_per_atom": 0, "magnetic_order": "none"}, "notes_on_the_results": {"notes": ["Of the 6.82 that the ions add to the mean permittivity, 3.10 comes from the vibration at 87 cm⁻¹ (kinetic energy 58% Ba, 21% O and 19% Si) and 1.16 from that at 140 cm⁻¹ (36% Ba, 29% O, 17% Si and 11% Sr). The polar vibrations' mean frequency, weighted by what each adds and taken over inverse squares, is 115 cm⁻¹.", "The lowest optical vibration's kinetic energy is 58% Ba, 21% O and 19% Si, and the highest one's 77% O and 23% Si.", "The structure's symmetry forbids piezoelectricity."]}, "run_times": {"this_property": ["r²SCAN DFPT Γ-point phonons, permittivity and Born charges with their ground state (23 atoms, 36 k-points, further k-points of its own for the field's response): 36 s on 16 vCPUs (AMD EPYC)."]}}